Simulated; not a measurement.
{"formula": "InSbO4", "space_group": "P2_1/c", "property": "phonon spectrum", "method": {"name": "harmonic phonons by finite displacements in r²SCAN", "program": "The DFT code for the forces and phonopy 4.13 for the interpolation, with our own scripts for the force constants and sums", "known_error": "In our tests of r²SCAN on insulators without moments, the highest optical frequency at Γ, without any longitudinal shift, was typically 1.3% from the measured one (91 crystals) and the entropy at 298 K 1.2% (62), with nine in ten within about 6 and 4%, but one soft polar mode was 30% too low."}, "notes": ["The force constants are from frozen waves at 8 distinct wavevectors, on a superlattice that is at least 9 Å across.", "The LO–TO splitting is from Born charges and ε∞ found by perturbation theory with r²SCAN.", "On a superlattice under 10 Å across the displacements may be off by 5% or more, since it has few of the long waves on which they rest.", "The sums over the modes are given whether or not the crystal survives to each temperature, and leave out anharmonicity and thermal expansion.", "An instability between the calculated wavevectors could be missed, as could a weak one to a uniform strain.", "The Debye temperature is that of a Debye spectrum with the same mean frequency, and can lie far from the usual one, which rests on the sound waves.", "The dispersion's lines are in the reciprocal axes of the conventional cell, and run from Γ up to the wave that doubles the primitive cell. A point with * is interpolated, which is least sure for the lowest branches, and can make a real mode imaginary. At ζ = 0 the longitudinal modes have their shift for that direction. On a superlattice under 10 Å across, a low mode with * can be off by half or more, as one was in our test of HfVGe.", "Wavevectors q are in the reciprocal axes of the conventional cell.", "The values leave out spin–orbit coupling.", "The remaining notes are on the crystal's structure and ground state.", "The gap of an oxide of Zn, Cd, In or tetravalent Sn in r²SCAN is often half the real one."], "values": {"has_imaginary_modes": false, "highest_frequency_cm-1": 772, "optical_frequencies_at_gamma_cm-1": [107, 111, 112, 143, 152, 153, 217, 227, 255, 258, 258, 263, 283, 285, 307, 327, 374, 412, 426, 473, 488, 495, 509, 527, 555, 612, 614, 633, 639, 686, 708, 712, 770], "frequencies_at_zone_boundary_cm-1": {"q = (1/2, 1/2, 1/2)": [72, 72, 114, 114, 121, 121, 154, 154, 214, 214, 220, 220, 253, 253, 280, 280, 305, 305, 367, 367, 428, 428, 487, 487, 505, 505, 530, 530, 638, 638, 640, 640, 711, 711, 757, 757], "q = (1/2, 0, 0)": [88, 92, 103, 106, 128, 159, 172, 198, 211, 216, 220, 224, 239, 256, 257, 264, 278, 285, 318, 362, 451, 453, 463, 481, 523, 541, 562, 580, 596, 609, 618, 674, 721, 724, 735, 766], "q = (0, 0, 1/2)": [90, 90, 110, 110, 171, 171, 180, 180, 208, 208, 219, 219, 234, 234, 263, 263, 286, 286, 346, 346, 453, 453, 486, 486, 519, 519, 565, 565, 617, 617, 661, 661, 697, 697, 760, 760], "q = (0, 1/2, 0)": [93, 93, 110, 110, 149, 149, 176, 176, 192, 192, 232, 232, 248, 248, 269, 269, 288, 288, 357, 357, 428, 428, 493, 493, 510, 510, 542, 542, 601, 601, 634, 634, 717, 717, 768, 768], "q = (0, 1/2, 1/2)": [93, 93, 125, 125, 164, 164, 176, 176, 213, 213, 235, 235, 237, 237, 242, 242, 296, 296, 338, 338, 457, 457, 471, 471, 529, 529, 537, 537, 609, 609, 643, 643, 724, 724, 753, 753], "q = (1/2, 1/2, 0)": [99, 99, 116, 116, 165, 165, 176, 176, 205, 205, 234, 234, 246, 246, 251, 251, 294, 294, 337, 337, 447, 447, 494, 494, 504, 504, 528, 528, 619, 619, 659, 659, 703, 703, 762, 762], "q = (1/2, 0, 1/2)": [105, 105, 114, 114, 151, 151, 171, 171, 191, 191, 235, 235, 261, 261, 280, 280, 283, 283, 358, 358, 426, 426, 486, 486, 534, 534, 569, 569, 599, 599, 639, 639, 712, 712, 767, 767]}, "dispersion_cm-1": {"(ζ, 0, 0)": {"ζ = 0": [0, 0, 0, 107, 111, 116, 143, 152, 153, 227, 230, 255, 258, 258, 271, 283, 291, 312, 327, 374, 412, 426, 488, 495, 506, 527, 555, 557, 612, 614, 639, 678, 686, 712, 757, 770], "ζ = 1/4*": [51, 61, 106, 112, 118, 123, 153, 161, 169, 224, 225, 254, 255, 256, 271, 278, 287, 293, 317, 369, 427, 436, 485, 486, 513, 542, 551, 563, 606, 615, 628, 676, 700, 718, 750, 769], "ζ = 1/2": [88, 92, 103, 106, 128, 159, 172, 198, 211, 216, 220, 224, 239, 256, 257, 264, 278, 285, 318, 362, 451, 453, 463, 481, 523, 541, 562, 580, 596, 609, 618, 674, 721, 724, 735, 766]}, "(0, ζ, 0)": {"ζ = 0": [0, 0, 0, 107, 112, 112, 143, 152, 154, 217, 232, 258, 258, 263, 279, 285, 307, 322, 357, 374, 412, 426, 473, 491, 495, 509, 527, 580, 612, 614, 633, 686, 708, 711, 751, 770], "ζ = 1/4*": [61, 85, 96, 108, 111, 132, 136, 165, 173, 218, 224, 249, 255, 266, 266, 273, 297, 312, 354, 368, 421, 427, 481, 486, 504, 507, 545, 561, 593, 619, 633, 656, 713, 718, 760, 770], "ζ = 1/2": [93, 93, 110, 110, 149, 149, 176, 176, 192, 192, 232, 232, 248, 248, 269, 269, 288, 288, 357, 357, 428, 428, 493, 493, 510, 510, 542, 542, 601, 601, 634, 634, 717, 717, 768, 768]}, "(0, 0, ζ)": {"ζ = 0": [0, 0, 0, 107, 111, 112, 143, 152, 153, 226, 227, 255, 258, 258, 266, 283, 285, 327, 337, 374, 412, 426, 488, 495, 506, 527, 555, 594, 612, 614, 639, 672, 686, 712, 744, 770], "ζ = 1/4*": [51, 63, 110, 112, 122, 137, 154, 160, 169, 215, 226, 245, 248, 255, 273, 281, 286, 300, 330, 367, 433, 436, 488, 495, 502, 538, 545, 587, 615, 615, 646, 669, 689, 708, 749, 768], "ζ = 1/2": [90, 90, 110, 110, 171, 171, 180, 180, 208, 208, 219, 219, 234, 234, 263, 263, 286, 286, 346, 346, 453, 453, 486, 486, 519, 519, 565, 565, 617, 617, 661, 661, 697, 697, 760, 760]}}, "density_of_states": {"bin_width_cm-1": 40, "percent_of_modes": [0, 2, 7, 8, 7, 8, 11, 7, 4, 1, 3, 4, 8, 6, 2, 7, 3, 5, 3, 3]}, "mean_frequency_cm-1": 379, "mean_frequency_by_element_cm-1": {"In": 175, "Sb": 241, "O": 465}, "debye_temperature_of_the_mean_frequency_K": 727, "widest_gap_cm-1": 38, "branch_groups": [{"branches": 20, "range_cm-1": [0, 374], "kinetic_energy_percent": {"O": 44, "In": 29, "Sb": 27}}, {"branches": 16, "range_cm-1": [412, 772], "kinetic_energy_percent": {"O": 95}}], "zero_point_energy_meV_per_atom": 70.5, "vibrational_free_energy_meV_per_atom": {"50 K": 70, "100 K": 69, "200 K": 61, "298 K": 45, "600 K": -37, "1000 K": -201}, "vibrational_entropy_J_per_K_mol_atoms": {"50 K": 1.0, "100 K": 4.2, "200 K": 11.7, "298 K": 18.3, "600 K": 33.0, "1000 K": 45.1}, "isochoric_heat_capacity_J_per_K_mol_atoms": {"50 K": 2.5, "100 K": 7.4, "200 K": 14.5, "298 K": 18.5, "600 K": 22.9, "1000 K": 24.2}, "isochoric_specific_heat_at_298_K_J_per_g_K": 0.37, "mean_on_site_force_constant_N_per_m": {"In": 274, "Sb": 560, "O": 238}, "rms_displacement_along_one_axis_at_298_K_Å": {"In": 0.065, "Sb": 0.052, "O": 0.077}, "rms_displacement_along_one_axis_at_0_K_Å": {"In": 0.033, "Sb": 0.028, "O": 0.054}, "rms_displacement_by_axis_at_298_K_Å": {"In": {"a": 0.067, "b": 0.069, "c": 0.065}, "Sb": {"a": 0.053, "b": 0.054, "c": 0.052}, "O": {"a": 0.077, "b": 0.083, "c": 0.078}}}, "structure": {"cell": {"a": 5.754, "b": 4.802, "c": 5.691, "beta": 111.22}, "sites": [["In", "2a", 0, 0, 0], ["Sb", "2d", 0.5, 0, 0.5], ["O", "4e", 0.1712, 0.1714, 0.3686], ["O", "4e", 0.3631, 0.7141, 0.6737]], "relaxed_in": "r²SCAN", "starting_structure": "a calculated one from the Alexandria database"}, "ground_state": {"method": "r²SCAN", "program": "dft", "energy_above_hull_meV_per_atom": 0, "magnetic_order": "none"}, "notes_on_the_results": {"notes": ["The optical frequencies at Γ are without the shift of the longitudinal modes, which takes none above the highest.", "The zone's boundary is listed only where a wave doubles the cell. The softest mode there has 70% of its kinetic energy on In and 21% on Sb. In moves furthest."]}, "run_times": {"this_property": ["r²SCAN single point (12 atoms, 192 k-points): 20 s on 4 vCPUs (AMD EPYC).", "r²SCAN single point, 91 runs: from 8 s (12 atoms, 192 k-points) to 21 s (24 atoms, 96 k-points) on 16 vCPUs (AMD EPYC), summing to 22 min.", "r²SCAN DFPT permittivity and Born charges with their ground state (12 atoms, 96 k-points, further k-points of its own for the field's response): 72 s on 16 vCPUs (AMD EPYC).", "phonopy, phonon spectrum and thermal properties from given force constants (12 atoms): 9 s on 4 vCPUs (Intel Xeon).", "phonopy, phonon density of states from given force constants (12 atoms): 3 s on 4 vCPUs (AMD EPYC).", "phonopy, phonon dispersion from given force constants (12 atoms): 2 s on 4 vCPUs (Intel Xeon).", "Together these used 6.2 vCPU-hours."]}}